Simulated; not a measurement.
{"formula": "Ca2Ge", "space_group": "Fm-3m", "property": "point defect", "of": {"defect": "interstitial H"}, "method": {"name": "HSE06 supercell at one k-point, with the atoms held where r²SCAN left them after a search in PBEsol, and corrected for its size", "program": "VASP 6.6.1, with our DFT code for the band gap and the permittivities, and pydefect 0.10.1 for the correction", "known_error": "Hydrogen's levels were 0.09 eV from measured ones on average in eight semiconductors."}, "notes": ["Charges from +1 to −1 were calculated, in a supercell of 48 atoms whose images lie 12.4 Å apart. There, at one mean-value k-point, away from Γ, VASP relaxed ten defect structures with PBEsol, and then, with r²SCAN, the best at each charge that the defect held. A relaxation stops, often at its first step in the second functional, once it is predicted to gain under 4 meV more in the first or 8 meV in the second, and that gain is counted. One that runs out of steps may have up to 50 meV left. The size correction (after Kumagai and Oba) uses a static permittivity of 15.9.", "Only the nearest neighbours are listed, so longer bonds may be left out."], "structure": {"cell": {"a": 7.172}, "sites": [["Ca", "8c", 0.25, 0.25, 0.25], ["Ge", "4a", 0, 0, 0]], "relaxed_in": "r²SCAN", "starting_structure": "a calculated one from the Materials Project"}, "values": {"host_band_gap_eV": 1.03, "stable_charges": [1, -1], "further_charges_may_be_stable": true, "transition_levels": [{"charges": "+1/-1", "above_valence_band_eV": 0.9, "below_conduction_band_eV": 0.13}]}, "ground_state": {"method": "r²SCAN", "program": "our DFT code", "energy_above_hull_meV_per_atom": 0, "magnetic_order": "none"}, "notes_on_the_results": {"notes": ["VASP then ran HSE06 on three of the defect's structures and on the perfect cell, with the atoms held. Those are the states that were stable in r²SCAN or might become so, and the hybrid hasn't tested any other charge. The valence-band top is the perfect cell's highest level, moved by r²SCAN's step from its k-point to the true top, and the gap of 1.0 eV is HSE06's by our DFT code.", "As the Fermi level rises through the gap, the defect's charge goes from +1 to −1. (+1/−1) lies 0.90 eV above the valence-band top and 0.13 eV below the conduction-band bottom. It takes more than one electron at once, but there the charge 0 lies 0.03 eV higher, so near that a negative U isn't shown.", "Counting from the valence-band top, the study from r²SCAN's energies, in the same gap, has (+1/−1) at 0.88 eV.", "At a charge of +1, it has 1 Ge at 1.65 Å. At a charge of −1, it has 4 Ca at 2.46 to 2.86 Å.", "The remaining notes are on the crystal's structure and ground state.", "At its size, the gap in r²SCAN is typically 20 to 40% too narrow, by our tests, and can be under half the real one."]}, "run_times": {"this_property": ["Our DFT code, r²SCAN single point (3 atoms, 5×5×5 k-mesh): 4 s on 4 vCPUs (Intel Xeon).", "Our DFT code, HSE06 single point with band energies (3 atoms, 6×6×6 k-mesh, bands at 2 k-points): 12 s on 16 vCPUs (Intel Xeon).", "Our DFT code, r²SCAN single point with band energies (3 atoms, 6×6×6 k-mesh, bands at 4 k-points): 5 s on 4 vCPUs (Intel Xeon).", "Our DFT code, r²SCAN DFPT Γ-point phonons, permittivity and Born charges with their ground state (3 atoms, 6×6×6 k-mesh, further k-points of its own for the field's response): 25 s on 4 vCPUs (Intel Xeon).", "pydefect, finite-size charge corrections, 12 runs: 1 to 4 s each on 4 vCPUs, summing to 26 s.", "Its runs, timed or not, include those on the perfect crystal, and the semilocal search for the defect's structures."]}}